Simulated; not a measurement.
{"formula": "Tm5Si2Sb2", "space_group": "Cmce", "property": "electric field gradients and quadrupole couplings", "method": {"name": "r²SCAN", "program": "our DFT code", "known_error": "In our tests on 74 crystals, 83 quadrupole couplings of various elements lay typically 10% from the measured ones, and within 25% four times in five, though small ones can be far off."}, "notes": ["The gradients are for atoms at rest. Vzz is the tensor's principal value of largest size. A coupling is the size of eQVzz/h, for the isotope's tabulated quadrupole moment Q (Stone, IAEA, INDC(NDS)-0833, 2021). A site's number counts its element's sites in the structure's order.", "Spin–orbit coupling is left out, which can move the gradients at and beside Sb. In our tests it moved some heavy elements' by next to nothing, and Bi's in Bi₂Se₃ by over half.", "In our tests on five metals of lanthanides with 4f in the core, each relaxed in both codes, our DFT code's and VASP's gradients at atoms other than the lanthanide and Pt differed by up to a quarter, and small ones and their asymmetries by more.", "Any hyperfine field from the 4f moments of Tm is left out.", "The remaining notes are on the crystal's structure and ground state.", "Tm is calculated as trivalent, with its 4f electrons held in the core, so their moment and levels are left out. Its PAW file is pslibrary's, regenerated with an added f projector that was set by agreement with VASP.", "The ground state's values with spin–orbit coupling are our DFT code's without it, plus the changes that VASP finds in r²SCAN, since our DFT code can't add it with our PAW files that hold 4f electrons in the core."], "caution": "Some of these results are doubtful; see the notes after them.", "values": {"sites": {"Tm1": {"Vzz_1e21_V_per_m2": null}, "Tm2": {"Vzz_1e21_V_per_m2": null}, "Si": {"Vzz_1e21_V_per_m2": 2.42, "asymmetry": 0.22}, "Sb": {"Vzz_1e21_V_per_m2": -2.96, "asymmetry": 0.74, "Vzz_axis": "along a (towards a neighbouring Tm)", "isotope": "121Sb", "quadrupole_coupling_size_MHz": 38.9, "highest_NQR_line_MHz": 10.7}}}, "structure": {"cell": {"a": 14.833, "b": 7.727, "c": 7.749}, "sites": [["Tm", "4a", 0, 0, 0], ["Tm", "16g", 0.1249, 0.1641, 0.336], ["Si", "8f", 0, 0.1349, 0.6338], ["Sb", "8d", 0.2051, 0, 0]], "relaxed_in": "r²SCAN", "starting_structure": "a measured one from the Crystallography Open Database"}, "ground_state": {"method": "r²SCAN", "program": "our DFT code", "energy_above_hull_meV_per_atom": 0, "magnetic_order_without_4f_moments": "none"}, "notes_on_the_results": {"notes": ["In 10²¹ V/m², Vzz comes out as +9.49 (asymmetry 0.03) at Tm1 and −6.14 (asymmetry 0.71) at Tm2. That isn't given as a value, since the 4f electrons are frozen as a round shell, which leaves out their own gradient.", "By Löwdin's projections, Sb's p orbital along the axis of Vzz holds 1.31 electrons, and the two across it 1.30 each on average. These counts move charge from anions to cations, so they compare only between sites with like neighbours, and to about 0.03 electron. In our tests an imbalance of under 0.2 electron followed the gradient poorly.", "At Si, a coarser mesh of k-points may change the gradient by up to a quarter, or by 0.04 × 10²¹ V/m² where it is small."]}, "run_times": {"this_property": ["Our DFT code, r²SCAN single point with electric field gradients, 2 runs (18 atoms): 15 s (200 k-points) and 32 s (560 k-points) on 16 vCPUs (AMD EPYC).", "Our DFT code, r²SCAN single point (18 atoms, 200 k-points): 21 s on 16 vCPUs (AMD EPYC).", "Together these used 18 vCPU-minutes."]}}